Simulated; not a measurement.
{"material": "amorphous SiO₂/largely crystalline HfO₂ with an oxide layer of 75% B and 25% Zr", "family": "dipole layers between amorphous silica and largely crystalline hafnia", "design": {"dopant": "B", "codopant": "Zr", "share": 25}, "added_cations_1e14_per_cm2": {"B": 5.44, "Zr": 1.81}, "method": "Learned potentials made this structure. NEP89 quenched the two films, and PET-MAD relaxed them, and then, with every mass set to 25 u, melted the middle of the stack at 5000 K, held it at 3200 K for 4.5 ps, cooled it to 1400 K in 9 ps and then to 100 K, and relaxed it. r²SCAN at 500 eV (PAW, Γ point, dipole correction) then relaxed it for up to 12 steps, towards 0.12 eV/Å. Atoms tagged 0 stayed where the potentials put them, and those tagged 2 moved as one body. The undoped stacks' and crystalline oxides' values were calculated beforehand in the DFT code, with the same PAW files. A threshold shift is the vacuum step of a blank, which is the same stack with a layer of HfO₂, less this stack's.", "check_against_measurements": "This method missed its check: for six elements, differences between mean shifts were 0.32 V off, where 0.25 was allowed and predicting no change gives 0.44. That supports a large change's direction, and not its size. The other quantities are unchecked. No measured shift was compared for B. No measured shift was compared for Zr.", "limits": "There is no silicon channel, gate metal or fixed charge, and the layer was put at the interface by hand. The potentials have no explicit long-range electrostatics. PET-MAD's energies favour large dipoles more than r²SCAN's do, so it probably exaggerates differences between layers. The slab's free faces can set its gap. The melt's height is fixed by an assumed volume for each oxide, which the added thickness mostly repeats.", "note": "This is one small glass. Its step scatters from glass to glass by 0.6 to 1.2 V, depending on the layer, so only the mean of many is a prediction. A state's shares are as the DFT code divides it among the atoms, and another division would give other shares.", "zero_of_the_shifts": "The blank only adds HfO₂ to HfO₂, which should shift nothing, yet its vacuum step lies 0.26 ± 0.05 V from that of the stack with no layer, for an unknown cause. So the zero of these shifts is unsure by about that much, and those from the blank were mostly more negative than the measured ones. This layer's mean shift is negative from the blank and positive from the stack with no layer, so the calculation doesn't show which way it moves a threshold.", "threshold_shift_of_all_cells_V": {"mean": -0.006, "standard_error": 0.083, "cells": 126, "mean_from_the_stack_with_no_layer": 0.252}, "r2SCAN": {"vacuum_step_hafnia_less_silica_eV": -1.291, "slab_gap_eV": 4.273, "highest_filled_state_shares": {"Si": 0.0, "O": 0.94, "Hf": 0.03, "B": 0.03, "Zr": 0.0}, "lowest_empty_state_shares": {"Si": 0.0, "O": 0.38, "Hf": 0.6, "B": 0.0, "Zr": 0.01}, "threshold_shift_V": -0.641, "largest_force_left_eV_per_angstrom": 0.048, "dopants": {"B": {"effective_coordination_number": 2.94, "oxygen_bond_angstrom": 1.371, "share_of_its_oxygens_on_Si": 0.22, "share_of_its_oxygens_on_Hf": 0.78}, "Zr": {"effective_coordination_number": 5.06, "oxygen_bond_angstrom": 2.086, "share_of_its_oxygens_on_Si": 0.36, "share_of_its_oxygens_on_Hf": 0.64}}, "Si_O_Si_bridges": 45, "oxygens_on_one_Si": 6, "O_O_bonds": 0}, "structure_from_the_learned_potentials": {"cell_angstrom": [10.5, 10.5, 29.0], "elements": "Si O O O O Si Si O O O Si O Si O O Si Si O Si Si O O O O O O O Si O O Si O O O O O O O Si O Si Si O O Si O Si O O O O Si O O O O Si O O O Si O O Si O O Si O O Si Si Si O Hf Hf O O O O O O O O Hf O Hf O O O O O Hf O Hf O Hf O O O O O Hf Hf O O Hf Hf O O O O O Hf Hf O O O O Hf Hf O O O O Hf Hf O O O O Hf Hf O O Hf Hf O Hf Hf O O O Hf O O O O O O O O B Zr B B O O B B O Zr O O O B", "tags": "000001011011011100101010101100101100001101100101011011011110000110100100221222121111112221212121122121112212111222111122122112111222222112212211111111111111111111111", "positions_angstrom": [[2.89, 8.423, 5.899], [7.888, 6.806, 6.247], [8.286, 2.009, 7.225], [9.665, 8.575, 5.751], [4.387, 8.602, 5.323], [9.394, 0.175, 12.24], [6.776, 9.222, 8.78], [4.2, 3.37, 9.872], [3.595, 4.483, 13.401], [8.072, 8.752, 7.916], [0.867, 6.919, 13.376], [10.056, 3.686, 10.029], [1.938, 3.24, 6.966], [7.276, 0.023, 9.584], [7.915, 4.706, 11.147], [9.114, 5.101, 10.047], [1.843, 8.073, 8.44], [3.144, 2.26, 6.486], [8.979, 7.686, 11.837], [1.388, 6.0, 6.44], [6.164, 2.018, 10.681], [4.971, 0.527, 5.734], [1.926, 7.892, 12.582], [1.742, 9.541, 5.541], [1.181, 5.454, 12.78], [8.966, 5.626, 8.435], [9.498, 6.587, 10.718], [7.581, 4.181, 12.688], [0.643, 9.047, 7.899], [0.4, 2.81, 6.662], [0.179, 2.087, 10.086], [2.182, 4.626, 6.203], [4.489, 7.855, 11.81], [0.061, 1.576, 16.222], [7.006, 9.18, 5.488], [5.868, 2.868, 6.178], [1.496, 6.551, 7.972], [10.315, 5.756, 6.143], [2.957, 7.563, 11.346], [6.213, 8.1, 9.795], [8.16, 8.385, 6.322], [6.739, 0.558, 11.024], [7.914, 5.11, 14.012], [10.125, 0.452, 6.271], [8.85, 5.644, 6.812], [1.801, 1.651, 10.113], [0.329, 9.528, 6.361], [2.316, 8.204, 9.99], [4.987, 1.571, 8.237], [10.132, 1.318, 11.368], [3.086, 5.964, 11.113], [9.874, 1.693, 7.243], [9.526, 9.197, 11.537], [5.666, 9.978, 11.55], [2.157, 7.042, 5.463], [7.826, 0.549, 12.173], [5.949, 8.381, 11.379], [2.148, 3.614, 11.346], [9.802, 7.293, 13.204], [5.635, 9.435, 7.653], [4.702, 1.822, 6.645], [6.578, 3.609, 8.539], [3.113, 8.473, 7.516], [2.556, 4.888, 12.174], [9.895, 0.366, 13.763], [1.97, 3.516, 8.551], [2.636, 3.017, 9.934], [10.328, 1.296, 8.728], [8.047, 4.34, 6.348], [5.531, 2.648, 9.339], [7.188, 3.207, 7.069], [5.518, 9.542, 6.04], [3.462, 2.153, 21.849], [10.461, 0.682, 23.242], [2.375, 7.339, 18.78], [6.957, 2.152, 21.854], [5.206, 4.64, 23.619], [5.212, 7.081, 23.67], [3.909, 8.846, 18.477], [5.213, 9.889, 23.615], [8.855, 8.68, 19.946], [1.966, 4.179, 17.596], [5.894, 8.312, 19.758], [3.223, 10.469, 19.534], [1.256, 0.646, 19.022], [0.133, 4.483, 19.541], [10.458, 4.68, 21.662], [10.456, 7.404, 21.857], [10.466, 9.931, 21.658], [9.32, 10.435, 17.668], [1.714, 9.886, 23.613], [5.343, 5.716, 17.107], [3.459, 4.681, 21.663], [3.474, 4.295, 19.368], [10.459, 2.155, 21.856], [7.728, 7.529, 18.697], [1.784, 8.809, 19.996], [3.46, 7.401, 21.859], [8.707, 4.64, 23.617], [3.813, 5.931, 15.92], [6.964, 7.4, 21.85], [1.522, 2.122, 17.518], [9.103, 9.532, 15.834], [9.126, 5.936, 19.209], [1.714, 1.828, 23.665], [3.462, 0.682, 23.24], [4.778, 2.155, 16.51], [8.705, 7.084, 23.677], [5.662, 0.682, 15.519], [5.914, 4.071, 12.749], [8.516, 1.226, 19.616], [3.466, 9.926, 21.658], [6.96, 5.934, 23.246], [8.708, 3.27, 22.144], [5.144, 3.242, 20.074], [1.604, 5.82, 19.721], [8.56, 8.027, 17.031], [10.243, 2.99, 18.253], [6.958, 0.684, 23.245], [8.709, 8.52, 22.142], [5.137, 0.436, 19.836], [1.707, 4.636, 23.618], [8.713, 9.893, 23.61], [6.882, 5.564, 18.913], [8.711, 1.937, 17.392], [1.709, 8.517, 22.141], [4.036, 6.147, 18.827], [6.674, 2.079, 17.756], [0.413, 8.801, 15.438], [5.207, 1.833, 23.672], [5.208, 3.272, 22.144], [5.212, 8.518, 22.143], [1.703, 7.078, 23.671], [6.96, 9.93, 21.661], [10.455, 5.932, 23.247], [6.5, 1.739, 19.722], [1.782, 3.252, 20.024], [1.71, 3.27, 22.142], [3.456, 5.932, 23.249], [7.288, 9.466, 14.914], [8.707, 1.833, 23.671], [6.961, 4.678, 21.663], [9.942, 10.353, 19.594], [4.611, 3.893, 17.65], [2.83, 2.428, 15.873], [8.513, 2.915, 13.017], [8.062, 0.986, 15.647], [1.314, 7.458, 17.184], [1.248, 6.664, 14.964], [8.609, 3.556, 15.792], [7.337, 7.789, 12.058], [6.904, 0.205, 15.287], [9.864, 2.438, 14.443], [0.986, 7.681, 15.89], [4.934, 3.989, 13.69], [5.849, 7.722, 17.541], [8.443, 3.817, 19.885], [7.845, 4.648, 15.325], [5.2, 8.3, 18.613], [0.835, 3.719, 14.64], [2.503, 4.431, 15.553], [7.003, 5.262, 16.176], [5.046, 3.494, 14.939], [3.47, 1.353, 18.018], [8.035, 5.036, 19.392]]}, "structure_after_r2SCAN": {"cell_angstrom": [10.5, 10.5, 29.0], "elements": "Si O O O O Si Si O O O Si O Si O O Si Si O Si Si O O O O O O O Si O O Si O O O O O O O Si O Si Si O O Si O Si O O O O Si O O O O Si O O O Si O O Si O O Si O O Si Si Si O Hf Hf O O O O O O O O Hf O Hf O O O O O Hf O Hf O Hf O O O O O Hf Hf O O Hf Hf O O O O O Hf Hf O O O O Hf Hf O O O O Hf Hf O O O O Hf Hf O O Hf Hf O Hf Hf O O O Hf O O O O O O O O B Zr B B O O B B O Zr O O O B", "tags": "000001011011011100101010101100101100001101100101011011011110000110100100221222121111112221212121122121112212111222111122122112111222222112212211111111111111111111111", "positions_angstrom": [[2.89, 8.423, 5.899], [7.888, 6.806, 6.247], [8.286, 2.009, 7.225], [9.665, 8.575, 5.751], [4.387, 8.602, 5.323], [9.354, 0.251, 12.257], [6.776, 9.222, 8.78], [4.177, 3.387, 9.888], [3.704, 4.461, 13.343], [8.072, 8.752, 7.916], [0.932, 7.059, 13.423], [10.062, 3.718, 10.019], [1.938, 3.24, 6.966], [7.277, 0.021, 9.586], [7.881, 4.829, 11.008], [9.148, 5.151, 10.012], [1.843, 8.073, 8.44], [3.144, 2.26, 6.486], [9.024, 7.709, 11.826], [1.388, 6.0, 6.44], [6.126, 2.015, 10.664], [4.971, 0.527, 5.734], [1.937, 7.998, 12.55], [1.742, 9.541, 5.541], [1.495, 5.552, 13.116], [8.966, 5.626, 8.435], [9.572, 6.629, 10.693], [7.548, 4.324, 12.538], [0.643, 9.047, 7.899], [0.4, 2.81, 6.662], [0.154, 2.114, 10.081], [2.182, 4.626, 6.203], [4.512, 7.864, 11.814], [-0.087, 1.682, 16.144], [7.006, 9.18, 5.488], [5.868, 2.868, 6.178], [1.496, 6.551, 7.972], [10.315, 5.756, 6.143], [2.979, 7.642, 11.334], [6.216, 8.1, 9.793], [8.16, 8.385, 6.322], [6.722, 0.572, 11.01], [7.81, 5.318, 13.818], [10.125, 0.452, 6.271], [8.85, 5.644, 6.812], [1.777, 1.718, 10.184], [0.329, 9.528, 6.361], [2.325, 8.257, 9.978], [4.987, 1.571, 8.237], [10.096, 1.351, 11.352], [3.059, 6.044, 11.09], [9.874, 1.693, 7.243], [9.538, 9.248, 11.622], [5.675, 9.974, 11.544], [2.157, 7.042, 5.463], [7.794, 0.62, 12.165], [5.979, 8.382, 11.379], [2.081, 3.766, 11.329], [9.863, 7.237, 13.152], [5.635, 9.435, 7.653], [4.702, 1.822, 6.645], [6.578, 3.609, 8.539], [3.113, 8.473, 7.516], [2.671, 4.952, 12.182], [9.795, 0.55, 13.777], [1.97, 3.516, 8.551], [2.604, 3.078, 9.961], [10.328, 1.296, 8.728], [8.047, 4.34, 6.348], [5.507, 2.665, 9.332], [7.188, 3.207, 7.069], [5.518, 9.542, 6.04], [3.311, 2.743, 21.734], [10.31, 1.272, 23.127], [2.293, 7.848, 18.743], [6.807, 2.742, 21.738], [5.056, 5.23, 23.504], [5.062, 7.671, 23.554], [3.806, 9.36, 18.384], [5.063, 10.479, 23.5], [8.719, 9.198, 19.858], [1.94, 4.608, 17.425], [5.805, 8.851, 19.615], [3.069, 10.994, 19.399], [1.095, 1.155, 18.807], [-0.002, 4.95, 19.396], [10.308, 5.27, 21.547], [10.305, 7.994, 21.741], [10.316, 10.522, 21.542], [9.031, 10.878, 17.648], [1.563, 10.477, 23.498], [5.287, 6.191, 16.928], [3.308, 5.271, 21.548], [3.367, 4.739, 19.147], [10.309, 2.745, 21.74], [7.651, 8.042, 18.562], [1.632, 9.366, 19.888], [3.309, 7.992, 21.744], [8.557, 5.23, 23.502], [3.821, 6.231, 15.628], [6.813, 7.99, 21.735], [1.391, 2.562, 17.238], [9.109, 10.033, 15.77], [8.999, 6.443, 19.103], [1.563, 2.418, 23.55], [3.312, 1.272, 23.125], [4.739, 2.548, 16.441], [8.555, 7.674, 23.562], [5.556, 0.917, 15.622], [5.914, 4.135, 12.535], [8.438, 1.765, 19.568], [3.315, 10.516, 21.543], [6.809, 6.524, 23.131], [8.557, 3.86, 22.029], [5.019, 3.736, 19.953], [1.423, 6.313, 19.521], [8.58, 8.466, 16.951], [10.144, 3.497, 18.004], [6.808, 1.274, 23.129], [8.558, 9.11, 22.026], [4.964, 0.956, 19.726], [1.556, 5.226, 23.502], [8.563, 10.483, 23.494], [6.771, 6.056, 18.722], [8.548, 2.383, 17.351], [1.558, 9.108, 22.026], [3.907, 6.598, 18.63], [6.55, 2.516, 17.723], [0.316, 9.109, 15.251], [5.057, 2.423, 23.557], [5.058, 3.862, 22.029], [5.062, 9.108, 22.028], [1.553, 7.669, 23.556], [6.81, 10.52, 21.546], [10.304, 6.522, 23.132], [6.378, 2.206, 19.689], [1.636, 3.788, 19.916], [1.56, 3.86, 22.027], [3.306, 6.522, 23.134], [7.278, 9.83, 14.906], [8.557, 2.423, 23.556], [6.81, 5.268, 21.547], [9.831, 10.854, 19.491], [4.587, 4.36, 17.482], [2.84, 2.888, 15.685], [8.509, 3.088, 12.863], [7.927, 1.428, 15.559], [1.31, 8.04, 17.126], [1.202, 6.963, 15.041], [8.449, 3.898, 15.693], [7.38, 7.799, 12.033], [6.807, 0.534, 15.295], [9.684, 2.662, 14.429], [0.92, 8.086, 15.84], [5.045, 4.042, 13.58], [5.731, 8.212, 17.402], [8.308, 4.319, 19.743], [7.724, 4.978, 15.171], [5.107, 8.824, 18.476], [0.606, 3.922, 14.848], [2.378, 4.864, 15.387], [6.93, 5.718, 15.968], [5.336, 3.607, 14.805], [3.309, 1.897, 17.912], [7.911, 5.544, 19.242]]}, "run_times": ["melt and quench of 2 cells with the learned potential PET-MAD, 64 runs (165 atoms): 2,003 to 8,393 s each on 4 vCPUs (AMD EPYC, Intel Xeon).", "r²SCAN relaxation, 128 runs (165 atoms): 113 to 844 s each on 16 vCPUs (AMD EPYC, Intel Xeon).", "HSE06 single point, 4 runs (165 atoms): 447 to 680 s each on 16 vCPUs (AMD EPYC, Intel Xeon)."]}